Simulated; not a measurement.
{"property": "formation energy and charge levels of a defect in a 2D semiconductor or insulator", "host": "monolayer MoSSe (Janus 2H)", "formula": "MoSSe", "defect": "an adatom of Cl on the Se face", "symbol": "Cl_ad", "series": ["Adatoms on the Se face, in monolayer MoSSe, with what is put in changing", "Monolayers with Cl as an adatom, with the host changing"], "method": "Plane-wave PAW DFT in our DFT code, on a free-standing monolayer that repeats only in its plane, with no symmetry and no vibrations. r²SCAN+rVV10 made 86 rough relaxations in a cell of 48 sites at one k-point, from different sites, remade bonds, random moves and net spins, and from the lowest neutral shapes among 120 relaxations in the learned potential PET-MAD and in another. r²SCAN+rVV10 relaxed the lowest few at each charge in the main cell of 108 sites at Γ, and HSE06, which has no dispersion here, relaxed the lowest few of those, and each charge's shape at the next. r²SCAN+rVV10 also tried HSE06's lowest. rev-vdW-DF2 relaxed only r²SCAN+rVV10's lowest, or failing that HSE06's. Each of these three functionals has its own lattice, which is held. Forces were brought under 0.025 eV/Å. The charges from −2 to +2 were tried. The screened hybrid is a single point on HSE06's structure. It is r²SCAN with a share of exact exchange that follows the sheet's calculated screening, from 6% at short range to 100% at long range. Spin–orbit coupling is only in the values that name it, which are single points with any moment along the normal. Each listed charge's lowest state in the main cell was tested by our DFT code's search for lower electronic states. A charged cell is corrected to a lone defect by our own form of the dielectric-slab correction (after Komsa and others, Phys. Rev. X 4, 031044), with r²SCAN+rVV10's static polarisabilities and the far atoms' potentials.", "lab_check_and_known_error": "This kind missed its lab check for levels, sites and ionisation energies, and passed it for the type of doping. The levels were measured by tunnelling in Mo and W dichalcogenides on substrates, while these sheets are free, and are themselves uncertain by 0.1 to 0.35 eV. With spin–orbit shifts added, HSE06's one-electron levels missed 21 measured depths by 0.30 eV on average (14% of the gap, against a mark of 10%), mostly by being shallower, and ordered 87% of clearly different pairs rightly. Its charge transition levels missed 12 by 0.29 eV (15%), the screened hybrid's by 0.27 (14%), and both ordered only 55% rightly. HSE06 had the measured type of doping in 24 of 26 cases, and the site, shape or spin in 10 of 14, some of them measured on thicker crystals, and two hosts' ionisation energies missed by 3% on average. Before doubtful measurements were set aside those were 25 of 29, 10 of 15 and, for three hosts, 6%. No formation energy was checked against a measurement. In r²SCAN+rVV10, and mostly in Mo and W dichalcogenides, a cell about twice as large moved formation energies and levels by 0.02 eV on average (under 1% of the mean energy or gap), though a shallow carrier's can move by 0.2. In that functional VASP repeated 49 formation energies to 0.02 eV on average (0.7% of their mean size), and 99 levels to under 0.01 eV (0.3% of the gap). In 59 cases from across this kind, a search with three times the starts found an HSE06 state that was over 0.1 eV lower (4% of a typical gap) at 10 of 195 charges, by up to 0.85 eV, though at none in a Mo or W dichalcogenide.", "definitions": "A defect counts as named while its guests stay near their sites and no other atom leaves its own by most of a bond. Other defects of the same atoms, such as swaps, weren't searched in full. Charge transition levels are thermodynamic, between the lowest shapes and spins found at each charge, and include the weakly screened energy of charging a sheet in vacuum. Of the band gaps, only the screened hybrid's and G₀W₀'s have that energy too, so a level just beyond another method's edge (a negative depth) can be inside a free sheet's gap. The screened hybrid's depths can be a few tenths of an eV too large, as its gap is mostly wider than G₀W₀'s and lacks spin–orbit coupling. A substrate or a dielectric would narrow the gap, and make donors and acceptors shallower. A carrier spreads over the cell if its mean weight on the outer half of the atoms is over 60% of that on all. A charge that is only such a carrier isn't counted, and a method that doesn't hold a charge has no value for its levels. A defect that is positive at mid-gap acts as a donor, and one that is negative as an acceptor, while a neutral one may still be a deep trap. There two charges are given where a level lies within 0.1 eV, and a neutral defect's spread carrier counts as given up. The screening length is 2π times the in-plane polarisability. One-electron levels are Kohn–Sham eigenvalues above that method's valence band, aligned by the far atoms with no charge correction. They're among the ten bands on either side of the last filled one, less those that spread over the cell. Without spin or spin–orbit coupling each holds two electrons. HSE06's solid reservoirs have r²SCAN+rVV10's cells, which are scaled to its own minimum unless they hold layers, chains or molecules. In a limit that is rich in one of the host's elements, the monolayer sets the other's, and no further compound is considered. A method in which the monolayer is unstable against its elements has no such limits. Heights count from the bent sheet, and nearest atoms are in Å from the defect's middle, with z along the normal. Moments are Hirshfeld's. A small v is a vacancy.", "notes": ["At the charge +2, r²SCAN+rVV10 didn't hold a further hole at the defect.", "At the charge -2, r²SCAN+rVV10 didn't hold a further electron at the defect.", "In HSE06 the charge +1 is stable over less than 0.15 eV, which is within the method's error."], "host_values": {"vacuum": "Energies count from the mean of the two faces' vacuum levels. In HSE06 that of the S face, at positive z, lies 0.78 eV above the Se face's.", "lattice_constants_Å": {"HSE06": [3.215], "r²SCAN+rVV10": [3.237], "rev-vdW-DF2": [3.236]}, "bonds_in_HSE06_Å": {"Mo–S": [2.4], "Mo–Se": [2.5]}, "band_gap_eV": {"HSE06": 2.1, "screened hybrid": 2.59, "r²SCAN+rVV10": 1.67, "rev-vdW-DF2": 1.61, "r²SCAN+rVV10 with spin–orbit coupling": 1.6, "G₀W₀ from r²SCAN, on HSE06's structure": 2.33}, "valence_band_from_the_vacuum_eV": {"HSE06": -6.07, "screened hybrid": -6.33, "r²SCAN+rVV10": -5.88, "rev-vdW-DF2": -5.86, "r²SCAN+rVV10 with spin–orbit coupling": -5.82}, "static_screening_length_in_r²SCAN+rVV10_Å": 46.3, "formation_energy_eV_per_formula_unit": {"HSE06": -2.58, "r²SCAN+rVV10": -2.38, "rev-vdW-DF2": -2.23}}, "formation_energy_when_neutral_eV": {"from Cl₂ gas": {"HSE06": 0.63, "r²SCAN+rVV10": 0.33, "rev-vdW-DF2": 0.3}}, "energy_released_as_the_free_neutral_atom_joins_the_sheet_eV": {"HSE06": 0.68, "r²SCAN+rVV10": 0.98, "rev-vdW-DF2": 1.12}, "charge_with_the_Fermi_level_at_mid_gap": {"HSE06": "-1", "screened hybrid": "-1", "r²SCAN+rVV10": "-1", "rev-vdW-DF2": "-1"}, "charges_stable_within_the_gap": {"HSE06": [1, 0, -1], "screened hybrid": [1, 0, -1]}, "charge_transition_levels": [{"transition": "(+1/0)", "from_the_vacuum_eV": {"HSE06": -5.99, "screened hybrid": -6.06, "r²SCAN+rVV10": -6.01, "rev-vdW-DF2": -6.07, "r²SCAN+rVV10 with spin–orbit coupling": -6.01}, "above_the_valence_band_eV": {"HSE06": 0.08, "screened hybrid": 0.28, "r²SCAN+rVV10": -0.13, "rev-vdW-DF2": -0.21, "r²SCAN+rVV10 with spin–orbit coupling": -0.2}, "below_the_conduction_band_eV": {"HSE06": 2.02, "screened hybrid": 2.32, "r²SCAN+rVV10": 1.8, "rev-vdW-DF2": 1.82, "r²SCAN+rVV10 with spin–orbit coupling": 1.79}}, {"transition": "(0/-1)", "from_the_vacuum_eV": {"HSE06": -5.15, "screened hybrid": -5.18, "r²SCAN+rVV10": -5.19, "rev-vdW-DF2": -5.29, "r²SCAN+rVV10 with spin–orbit coupling": -5.19}, "above_the_valence_band_eV": {"HSE06": 0.92, "screened hybrid": 1.16, "r²SCAN+rVV10": 0.69, "rev-vdW-DF2": 0.57, "r²SCAN+rVV10 with spin–orbit coupling": 0.63}, "below_the_conduction_band_eV": {"HSE06": 1.18, "screened hybrid": 1.43, "r²SCAN+rVV10": 0.98, "rev-vdW-DF2": 1.05, "r²SCAN+rVV10 with spin–orbit coupling": 0.97}}], "agreement_of_the_methods": "HSE06, r²SCAN+rVV10 and rev-vdW-DF2 agree on the sign of the formation energy from the elements, and span 0.33 eV, or 52% of the largest. HSE06, screened hybrid, r²SCAN+rVV10 and rev-vdW-DF2 agree on its charge at mid-gap. From the vacuum, the 4 functionals' (+1/0) levels span 0.08 eV, or 4% of HSE06's gap. From the vacuum, the 4 functionals' (0/-1) levels span 0.14 eV, or 7% of HSE06's gap.", "states": [{"charge": 1, "method": "HSE06", "net_spin_μB": 0, "structure": "One Cl lies 1.97 Å beyond the sheet's outer plane of atoms, in line with a site of Se along the normal, with 1 Se at 2.16 Å.", "Bader_charges_e": ["Cl -0.27"], "one_electron_levels_in_the_gap_eV": {"HSE06": ["1.21: empty, 34% on Se, 32% on Mo, 26% on Cl, 8% on S"], "r²SCAN+rVV10 with spin–orbit coupling": ["0.60 (×2): empty"]}, "charge_correction_eV": 0.76, "nearest_atoms": ["Cl 0.00 0.00 -3.57", "Se 0.00 0.00 -1.42", "Se -1.63 -2.82 -1.61", "Se -3.25 0.00 -1.61", "Se -1.62 2.82 -1.61", "Se 1.63 -2.82 -1.61", "Se 1.63 2.82 -1.61", "Se 3.26 0.00 -1.61"]}, {"charge": 0, "method": "HSE06", "net_spin_μB": 1, "structure": "One Cl lies 2.49 Å beyond the sheet's outer plane of atoms, in line with a site of Se along the normal, with 1 Se at 2.55 Å.", "largest_moments_μB": ["Cl 0.50", "Se 0.21", "Mo 0.07"], "Bader_charges_e": ["Cl -0.38"], "one_electron_levels_in_the_gap_eV": {"HSE06": ["1.06: down, empty, 43% on Cl, 27% on Se, 25% on Mo, 5% on S"], "r²SCAN+rVV10 with spin–orbit coupling": ["0.54: empty"]}, "nearest_atoms": ["Cl 0.00 0.00 -4.09", "Se -0.22 0.11 -1.55", "Se 3.01 0.11 -1.61", "Se 1.39 -2.68 -1.61", "Se 1.39 2.91 -1.61", "Se -1.83 -2.68 -1.61"]}, {"charge": -1, "method": "HSE06", "net_spin_μB": 0, "structure": "One Cl lies 2.51 Å beyond the sheet's outer plane of atoms, in a hollow, with 3 Se at 3.11 Å. No covalent bond's length joins the Cl to the sheet.", "Bader_charges_e": ["Cl -0.74"], "one_electron_levels_in_the_gap_eV": {"HSE06": ["0.03 (×2): filled, 79% on Cl, 10% on Se, 9% on Mo", "0.29: filled, 47% on Cl, 30% on Mo, 16% on Se, 7% on S"], "r²SCAN+rVV10 with spin–orbit coupling": ["0.09 (×2): filled", "0.16 (×2): filled", "0.29 (×2): filled"]}, "charge_correction_eV": 0.99, "nearest_atoms": ["Cl 0.00 0.00 -4.12", "Se 1.61 0.93 -1.63", "Se 0.00 -1.86 -1.63", "Se -1.61 0.93 -1.63", "Se 3.21 -1.85 -1.61", "Se 0.00 3.71 -1.61", "Se -3.21 -1.85 -1.61", "Mo 1.60 -0.92 0.06", "Mo 0.00 1.85 0.06", "Mo -1.60 -0.92 0.06"], "next_states_found": [{"higher_by_eV": {"HSE06": 0.12}, "net_spin_μB": 0, "structure": "One Cl lies 2.63 Å beyond the sheet's outer plane of atoms, in line with a site of Mo along the normal, with 3 Se at 3.20 (×2) and 3.21 Å. No covalent bond's length joins the Cl to the sheet."}]}], "lowest_neutral_shapes_of_the_search": [{"method": "r²SCAN+rVV10, roughly, in the small cell", "above_the_lowest_eV": 0.0, "net_spin_μB": 1, "structure": "One Cl lies 2.44 Å beyond the sheet's outer plane of atoms, leaning from its nearest atom, with 1 Se at 2.54 Å."}, {"method": "r²SCAN+rVV10, roughly, in the small cell", "above_the_lowest_eV": 0.14, "net_spin_μB": 1, "structure": "One Cl lies 2.44 Å beyond the sheet's outer plane of atoms, in a hollow, with 3 Se at 3.03 (×2) and 3.16 Å. No covalent bond's length joins the Cl to the sheet."}], "run_times": ["r²SCAN+rVV10 single point in our DFT code (48 atoms): 18 s on 4 vCPUs (AMD EPYC).", "r²SCAN+rVV10 rough relaxations of the search, up to eight in turn, in our DFT code, 17 runs (49 atoms): 180 to 9,981 s each on 4 vCPUs (AMD EPYC, AMD EPYC 9755, Intel Xeon).", "relaxations with a learned potential, and not DFT (49 atoms): 7 s on one shared H100.", "relaxations with the learned potential PET-MAD, and not DFT (49 atoms): 95 s on 16 vCPUs (AMD EPYC).", "r²SCAN+rVV10 single point in our DFT code, 5 runs (108 to 109 atoms): 30 to 168 s each on 16 vCPUs (AMD EPYC, Intel Xeon).", "r²SCAN+rVV10 relaxation in our DFT code, 9 runs (109 atoms): 47 to 5,596 s each on 16 vCPUs (AMD EPYC, AMD EPYC 9755, Intel Xeon).", "HSE06 single point in our DFT code (108 atoms): 18 s on one H200.", "HSE06 relaxation in our DFT code, 10 runs (109 atoms): 12 to 44 s each on one H100.", "HSE06 search for a lower electronic state in our DFT code, 3 runs (109 atoms): 36 to 53 s each on one H100.", "r²SCAN+rVV10 search for a lower electronic state in our DFT code, 3 runs (109 atoms): 182 to 414 s each on 16 vCPUs (AMD EPYC, Intel Xeon).", "screened hybrid single point in our DFT code (108 atoms): 24 s on one H200.", "screened hybrid single point with a search for a lower electronic state in our DFT code, 3 runs (109 atoms): 40 to 89 s each on one H100.", "rev-vdW-DF2 single point in our DFT code (108 atoms): 30 s on 16 vCPUs (AMD EPYC).", "rev-vdW-DF2 relaxation with a search for a lower electronic state in our DFT code, 3 runs (109 atoms): 90 to 272 s each on 16 vCPUs (Intel Xeon, Intel Xeon 6975P-C).", "r²SCAN+rVV10 spin–orbit single point in our DFT code (108 atoms): 14 s on one H200.", "r²SCAN+rVV10 spin–orbit single point with a search for a lower electronic state in our DFT code, 3 runs (109 atoms): 24 to 38 s each on one H100."]}